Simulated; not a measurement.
{"formula": "Ag2MnP2S6", "space_group": "C2/c", "property": "relaxed structure and formation energy", "method": {"name": "r²SCAN+rVV10", "program": "dft", "known_error": "On layered crystals in our tests, it missed measured formation enthalpies by 0.08 eV per atom and volumes by 1.9% on average. Its competing phases and elements may have used any of our builds. Put on one zero, their energies agreed within 0.13 meV per atom in nine of ten, but about one magnetic run in fifty ended in another state."}, "notes": ["A learned potential took the relaxation's first steps, and DFT finished it. No distortion of lower symmetry was looked for, except any that an order of spins or orbitals brings, so the crystal may be unstable against one.", "The hull is built from a list of measured and predicted phases of these elements, in the same method. Most of those were relaxed by a learned potential and then loosely by DFT, which in a few left the potential's cell as it was.", "In our tests the cohesive energies of 22 transition metals missed by 0.4 eV per atom on average, and a compound carries its elements' errors in proportion.", "A label such as S1 counts that element's sites, in the structure's order.", "Our list of phases has no other structure of this formula, so none was compared.", "Its gap is called direct or indirect in the zone of the magnetic cell, which is twice as large as the crystal's primitive cell and folds its bands.", "Without a U, the gap in r²SCAN+rVV10 of a compound with moments on an open d shell can be several times too narrow.", "r²SCAN+rVV10 can choose the wrong magnetic order, or give one to a crystal that really has none."], "structure": {"cell": {"a": 6.319, "b": 10.925, "c": 13.271, "beta": 98.62}, "sites": [["Ag", "8f", 0.0413, 0.082, 0.3657], ["Mn", "4e", 0, 0.4176, 0.25], ["P", "8f", 0.0301, 0.2507, 0.8355], ["S", "8f", 0.064, 0.4179, 0.62], ["S", "8f", 0.1505, 0.1127, 0.6179], ["S", "8f", 0.1506, 0.2777, 0.1231]], "relaxed_in": "r²SCAN+rVV10", "before_relaxation": {"source": "a guess, made by putting other elements into another crystal's structure, and relaxing or resizing it with learned potentials", "space_group": "C2/c", "cell": {"a": 6.331, "b": 10.985, "c": 14.961, "beta": 98.06}, "sites": [["Ag", "8f", 0.0383, 0.0897, 0.3519], ["Mn", "4e", 0, 0.4248, 0.25], ["P", "8f", 0.028, 0.243, 0.8258], ["S", "8f", 0.067, 0.408, 0.6331], ["S", "8f", 0.1501, 0.1051, 0.633], ["S", "8f", 0.1545, 0.2837, 0.1357]]}}, "values": {"formation_energy_eV_per_atom": -0.455, "energy_above_hull_meV_per_atom": 0, "cohesive_energy_eV_per_atom": 3.67, "band_gap_eV": 2.25, "gap_is_direct": false, "least_direct_gap_eV": 2.26, "density_g_per_cm3": 3.85, "volume_Å3_per_atom": 20.58, "magnetic_order": "antiferromagnetic", "kind_of_order_is_decided_in_this_method": true, "net_moment_μB_per_formula_unit": 0.0, "dimensions_of_bonding": 2, "is_polar": false, "nearest_neighbours_Å": {"P–S": 2.03, "Ag–S": 2.47, "Mn–S": 2.56}, "neighbours": {"Ag": "4 S (3 at 2.47 and 1 at 3.33 Å) and 1 Ag at 3.04 Å [AgS₃ trigonal plane; 3 more S at 3.84 to 3.86 Å]", "Mn": "6 S (4 at 2.56 and 2 at 2.63 Å) [MnS₆ octahedron, angles 81 to 110°]", "P": "3 S (1 at 2.03 and 2 at 2.04 Å) and 1 P at 2.24 Å", "S1": "1 P at 2.04 Å, 1 Ag at 2.47 Å and 1 Mn at 2.56 Å", "S2": "1 P at 2.04 Å, 2 Ag at 2.47 and 3.33 Å and 1 Mn at 2.63 Å", "S3": "1 P at 2.03 Å, 1 Ag at 2.47 Å and 1 Mn at 2.56 Å"}, "shortest_distances_of_other_pairs_Å": {"Ag–P": 3.66, "Ag–Mn": 3.91}, "lowest_mixture_of_other_formulas": [{"formula": "Ag2PS3", "space_group": "P2_12_12_1", "share_of_atoms": 0.545, "formation_energy_eV_per_atom": -0.262, "structure_is_from": "the Materials Project"}, {"formula": "MnPS3", "space_group": "C2/m", "share_of_atoms": 0.455, "formation_energy_eV_per_atom": -0.671, "structure_is_from": "the Materials Project"}], "energy_above_that_mixture_meV_per_atom": -7}, "notes_on_the_results": {"notes": ["Through its 4 S, Ag shares an edge with 1 Ag, and corners with 4 Mn and 4 P. Through its 6 S, Mn shares corners with 8 Ag and 6 P. Through its 3 S, P shares corners with 4 Ag and 3 Mn.", "The strongest bonds, judged by their lengths, form layers, and the shortest contact between those is Ag–S at 3.33 Å.", "The formation energy is relative to fcc Ag, antiferromagnetic δ-Mn (lower in r²SCAN+rVV10 than its usual form), black P (measured enthalpies usually start from red P or else from white P, which lies higher) and orthorhombic S₈."]}, "run_times": {"relaxation_and_ground_state": ["The learned potential PET-OMat, first guess at the structure, which DFT may not use (22 atoms): 10 s on 4 vCPUs (AMD EPYC).", "r²SCAN+rVV10 single point, 20 runs (spin-polarised): from 8 s (22 atoms, 30 k-points, light settings) to 68 s (44 atoms, 64 k-points, light settings) on 16 vCPUs (AMD EPYC), summing to 7.6 min.", "r²SCAN+rVV10 relaxation, 5 runs (spin-polarised): from 14 s (22 atoms, 32 k-points, 2 steps) to 63 s (44 atoms, 48 k-points, 4 steps) on 16 vCPUs (AMD EPYC), summing to 2.5 min.", "r²SCAN+rVV10 single point with band energies, 2 runs (44 atoms, 48 k-points, spin-polarised): 35 s (bands at 10 k-points) and 93 s (bands at 62 k-points) on 16 vCPUs (AMD EPYC).", "Together these used 3.3 vCPU-hours."]}}